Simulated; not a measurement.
{"material": "Fe₃Si on 3C-SiC(110)", "family": "contacts to silicon carbide", "design": {"semiconductor": "3C-SiC", "face": "(110)", "contact": "Fe3Si"}, "method": "Our DFT code. The contact is strained by up to 7% to fit the semiconductor's face, in up to eight orientations. For each, the learned potential PET-MAD searches where the two crystals end and how their outer atoms lie. Cells are ranked by its interface energy plus its energy for straining 1 nm of the contact. The lowest four, of those within 0.4 J/m² of the lowest, are relaxed in r²SCAN with PAW at 480 eV. Each alternates semiconductor and contact, with no vacuum and two interfaces, which are searched separately. Unless the face is polar, its barrier is the mean of the two. The electrostatic potential in the semiconductor's middle places the bulk's HSE06 band edges against r²SCAN's Fermi level, and the result is the mean over the cells. A cell's k-mesh is shifted to leave out the zone's centre and its other high-symmetry points, so that r²SCAN's narrow gap holds the Fermi level back less. VASP supplied the edges' small steps from the k-mesh to the true extrema, and the valence edge's rise by spin–orbit coupling.", "check_against_measurements": {"summary": "This method failed its comparison with measurements on such contacts. Against 8 published barriers of cleanly laid or reacted contacts on bare 6H-SiC, it was 0.39 eV off (root mean square), and 0.18 eV too high on average. Seven more, on oxygen-covered 3C-SiC, were 0.71 eV too low. Over all 15, the difference between two contacts was 0.51 eV off, which is worse than the 0.41 eV of predicting none, and had the right sign in only 12 of 23 pairs that differ by 0.2 eV or more. Most compounds, and interface energies, are unchecked. The calculated gaps are 0.11 to 0.14 eV under the measured ones in Hara's thesis (Kyoto University). So these values are this method's, and aren't known to be a real contact's.", "properties": {}}, "no_result": "1 of its 1 cells gave no result, as their electrons didn't reach self-consistency, their distances or energies were impossible, or their runs were lost.", "run_times": ["structure search with the learned potential PET-MAD (143 atoms): 670 s on 16 vCPUs (Intel Xeon)."]}